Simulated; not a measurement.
{"material": "amorphous Al₇₅Ti₂₅ oxide", "nominal_atomic_percent": {"Al": 28.57, "O": 61.9, "Ti": 9.52}, "how_its_cells_were_made": "The learned potential PET-MAD-S 1.6 cooled 6 melts of about 98 atoms (starting temperature 3100 to 3800 K) at 69 to 84 K/ps, with its pressure corrected to DFT's, to 45% of their starting temperature, and then to 300 K in a few ps. VASP, in r²SCAN+rVV10 without spin, then relaxed each glass's atoms and volume at 0 K. Springs kept the hot anions from pairing. So fast a quench leaves more disorder than a real glass has, and the composition may really crystallise or unmix.", "cell": "Number 1 of 6. One cell's values scatter about the glass's.", "atoms_in_the_cell": {"Al": 28, "O": 60, "Ti": 9}, "structure": {"method": "A learned potential's quench, last relaxed in r²SCAN+rVV10 by our DFT code.", "cubic_cell_side_angstrom": 10.142, "positions_angstrom": {"Al": [[1.68, 7.1, 6.81], [9.83, 5.47, 10.0], [6.58, 8.42, 6.64], [0.99, 2.92, 0.14], [4.53, 6.37, 1.49], [3.77, 4.51, 9.54], [4.03, 0.02, 6.15], [3.09, 1.51, 4.0], [8.49, 3.03, 4.64], [7.76, 6.66, 1.82], [0.57, 0.75, 3.58], [0.66, 3.81, 3.48], [6.66, 4.36, 0.52], [8.94, 3.32, 1.77], [0.82, 6.72, 2.45], [2.11, 7.28, 9.8], [5.99, 1.27, 7.92], [8.43, 0.78, 10.1], [9.54, 8.59, 5.39], [7.78, 0.31, 4.46], [8.72, 1.94, 7.36], [2.97, 9.4, 1.76], [5.77, 8.21, 3.72], [5.85, 9.07, 0.8], [3.75, 3.44, 1.81], [3.03, 5.02, 4.05], [2.6, 8.16, 4.33], [1.14, 0.6, 6.76]], "O": [[4.11, 1.7, 5.52], [9.97, 9.46, 6.95], [3.49, 6.2, 0.03], [0.5, 3.9, 1.62], [2.71, 10.12, 7.39], [2.51, 8.89, 0.12], [4.99, 3.79, 0.47], [2.36, 3.0, 7.1], [5.42, 8.1, 9.48], [3.95, 5.09, 2.53], [4.49, 2.09, 2.74], [2.45, 3.24, 3.59], [3.42, 6.67, 4.67], [2.11, 0.6, 2.64], [4.39, 0.08, 0.95], [4.47, 1.58, 8.67], [5.4, 7.87, 5.41], [4.76, 8.02, 2.19], [7.61, 8.49, 8.11], [1.34, 5.49, 3.6], [6.77, 5.03, 9.02], [6.31, 6.52, 7.14], [6.91, 6.83, 3.48], [6.19, 5.95, 1.15], [8.8, 4.33, 3.37], [9.13, 6.85, 5.64], [7.64, 1.21, 8.54], [3.63, 9.57, 4.51], [7.75, 9.02, 5.49], [0.02, 3.6, 5.31], [0.54, 4.24, 9.06], [1.84, 1.35, 9.79], [9.42, 2.15, 0.41], [2.66, 3.56, 0.4], [0.26, 1.84, 7.61], [7.43, 4.54, 5.37], [9.54, 9.58, 9.83], [2.03, 8.06, 2.67], [9.79, 2.19, 3.23], [0.87, 6.53, 0.7], [6.06, 2.89, 7.12], [7.16, 2.94, 1.49], [8.88, 6.68, 9.11], [5.6, 9.97, 6.95], [8.31, 1.56, 5.73], [3.4, 7.33, 7.21], [1.08, 7.52, 8.39], [4.26, 4.75, 7.87], [6.94, 0.42, 0.85], [9.47, 9.74, 3.96], [7.25, 1.92, 3.71], [6.41, 9.82, 3.34], [8.64, 3.72, 7.52], [4.19, 4.53, 5.38], [7.4, 8.03, 0.79], [1.23, 8.1, 5.4], [9.26, 6.86, 2.8], [1.51, 1.0, 5.07], [8.43, 5.02, 0.9], [1.43, 5.41, 6.64]], "Ti": [[6.2, 1.47, 2.29], [0.7, 3.86, 7.06], [6.87, 7.04, 9.21], [7.03, 4.47, 7.24], [4.52, 6.33, 6.3], [9.46, 8.44, 8.53], [3.18, 0.41, 9.32], [4.06, 3.25, 6.69], [8.31, 5.93, 4.38]]}}, "density": {"method": "The volume that VASP's r²SCAN+rVV10 gave after the learned potential's quench.", "known_error": "It was 4% from the measured density (root mean square) in 45 oxide glasses and dense films.", "g_per_cm3": 3.42}, "thermal_conductivity": {"method": "Calculated by the harmonic theory of Allen and Feldman, in r²SCAN+rVV10 without spin, by our plane-wave PAW DFT code. That relaxed the cell's atoms again at its volume, to 0.003 eV/Å, and found its force constants by perturbation theory, at 500 eV and Γ. They were interpolated to 4×4×4 wavevectors, with the long-ranged forces of the Born charges. A mode's diffusivity sums its couplings to the others by the heat flux, and we gave that sum's delta function a Gaussian's standard deviation of 1.5 meV, which is four spacings of the lower half of the modes. The modes have Bose–Einstein statistics, and the structure is frozen at every temperature. Anharmonicity, the long free paths of sound waves, any electrons' heat and a film's interfaces are left out.", "known_error": "It usually reads low, and it failed its check on films. For about 55 bulk oxide glasses at room temperature, it gave a median 0.8 of the measured value, and 0.65 to 1.1 for eight in ten. About a quarter of those were measured as diffusivities, which we multiplied by our own heat capacities. For 19 oxide and nitride films the median was 0.8 too, but that range was 0.5 to 1.6, and it predicted the changes between one laboratory's films no better than assuming none. In–Zn and In–Ga–Zn oxides read 0.45 to 0.75, and no oxide of Hf or Zr could be checked. Other temperatures are nearly unchecked, and the cold values can be much lower still, as Si₃N₄'s was at 100 K.", "cautions": ["Some of these results are doubtful; see the notes after them."], "at_300_k_w_per_m_k": 1.48, "along_x_y_and_z_at_300_k_w_per_m_k": [1.54, 1.43, 1.46], "by_temperature_w_per_m_k": {"100 K": 0.596, "150 K": 0.919, "200 K": 1.16, "250 K": 1.34, "300 K": 1.48, "400 K": 1.64, "500 K": 1.74, "600 K": 1.8}, "notes_on_the_results": {"cautions": ["In this cell, some interpolated modes away from Γ are imaginary, and are left out.", "In this cell, halving or doubling the Gaussian changes the value at 100 K by 12%."]}}, "dielectric_response": {"method": "Perturbation theory in r²SCAN+rVV10 by our DFT code, on a shifted 2×2×2 mesh, with the ions' part from the harmonic modes at Γ. One soft mode can dominate that part in a cell.", "known_error": "These weren't themselves checked against measurements. In 356 oxide cells both constants were a median 2% above those of a method in VASP, whose static constant erred by about 25% against measured oxides. That one was 1.6 to 1.8 times too high for five of nine films with much La or Zr, and only 0.4 to 0.6 of the four highest measured constants, those of Nb₂O₅, SrTa₂O₆, LaLuO₃ and a bismuth borate.", "electronic_dielectric_constant": 3.47, "static_dielectric_constant": 12.8, "mean_born_charges_e": {"Al": 2.96, "O": -2.02, "Ti": 4.27}}, "run_times": ["r²SCAN+rVV10 relaxation, perturbation theory with a field and Allen–Feldman sums in our DFT code (97 atoms): 380 s on 16 vCPUs (AMD EPYC)."]}